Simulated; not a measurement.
{"material": "amorphous In₅₅Sn₂₄Ga₂₁ oxide", "family": "amorphous oxide semiconductors", "design": {"base": "In", "second": "Sn", "second_percent": 24, "third": "Ga", "third_percent": 21, "fourth": null, "fourth_percent": 0}, "nominal_atomic_percent": {"Ga": 8.02, "In": 20.99, "O": 61.83, "Sn": 9.16}, "method": "One cell of this glass, which learned potentials quenched from the melt and DFT then relaxed. One cell's values scatter about the glass's. Springs kept the hot anions from pairing. So fast a quench leaves more disorder than a real glass has, and the composition may really crystallise or unmix. VASP then calculated the cells in r²SCAN+rVV10 at one k-point, without spin. A cell counts as relaxed if no force is over 0.15 eV/Å. A learned potential proposes how the ions follow a strain or a field, and directions in which it slides are pinned. That can leave one cell's modulus a fifth too high. The moduli are Voigt's averages, an upper bound. Neighbours are counted within 1.32 times the cation's usual distance to its three nearest anions, and their means are over the cations. The mean bond length averages each kind of bond's median. The formation energy is from the elements' crystals and molecules, whose runs had their own cutoff and k-meshes, with no correction. The electrons' responses are plain r²SCAN's. ε∞ is from our DFT code, by perturbation theory on a 3×3×3 mesh, with the cells as VASP had relaxed them. The ions' part of κ is VASP's, with Born charges from a finite field at one k-point. The spectrum is VASP's, of independent electrons on a 3×3×3 mesh, with the empty bands raised by HSE06's shift. Tauc's line is fitted where α is 30,000 to 200,000 per cm, and no gap is given where it ends well below the cells' lowest transitions. The index is at 633 nm, from our DFT code's ε∞, with that spectrum's dispersion.", "check_against_measurements": {"summary": "Against measurements on dense films and bulk glasses of oxides and oxynitrides, this method's mean error, and its root-mean-square error in a change, were: density 1% low and 5% (45 cases); Young's modulus 18% low and 21% (29 cases); index 1% high and 3% (34 cases); dielectric constant κ 3% low and 37% (76 cases); Tauc gap 13% low and 23% (31 cases, and 1 with no value). Over amorphous materials of all sorts, they were 1% high and 2% for 50 bond lengths, and 1% high and 13% for 53 coordination numbers. No formation energy or thermal conductivity was compared. Those cases had ε∞ from VASP's finite field at one k-point, so the index and κ with our DFT code's ε∞ haven't been compared with measurements.", "properties": {"density": {"bar": "met", "least_change_taken_as_resolved": "12%"}, "Young's modulus": {"bar": "missed, with an error in a change of 21% (23% among films), against a bar of 11% and 64% for predicting no change", "least_change_taken_as_resolved": "26%"}, "refractive index": {"bar": "missed, with an error in a change of 4.1% among films, against a bar of 3.5% and 19% for predicting no change", "least_change_taken_as_resolved": "7%"}, "dielectric constant κ": {"bar": "missed, with an error in a change of 37% (45% among films), against a bar of 15% and 90% for predicting no change", "least_change_taken_as_resolved": "57%"}, "mean bond length": {"bar": "missed, with an error in a change of 2.7% among films, against a bar of 2% and 22% for predicting no change", "least_change_taken_as_resolved": "4%"}, "mean coordination number": {"bar": "missed, with an error in a change of 13% (15% among films), against a bar of 10% and 69% for predicting no change", "least_change_taken_as_resolved": "17%"}}}, "atoms_in_the_cell": {"Ga": 8, "In": 22, "O": 63, "Sn": 9}, "density_g_per_cm3": 6.497, "youngs_modulus_gpa": 114.921, "mean_coordination": 5.59, "mean_bond_length_angstrom": 2.092, "formation_energy_ev_per_atom": -1.8, "static_dielectric_constant": 14.52, "refractive_index": 2.132, "bulk_modulus_gpa": 98.514, "shear_modulus_gpa": 44.012, "electronic_dielectric_constant": 4.301, "hse06_gap_between_levels_at_gamma_ev": 2.309, "failures": [], "structure_from_the_learned_potential": {"cubic_cell_side_angstrom": 10.952, "positions_angstrom": {"Ga": [[7.419, 2.799, 7.729], [0.272, 1.392, 2.758], [1.324, 10.006, 6.777], [4.945, 10.198, 2.274], [3.33, 5.005, 1.288], [3.821, 3.681, 9.732], [10.458, 7.113, 3.056], [1.751, 9.389, 9.627]], "In": [[0.419, 6.698, 6.853], [8.976, 5.388, 5.925], [7.405, 8.021, 2.157], [6.474, 10.222, 10.284], [10.252, 2.344, 6.011], [9.412, 10.685, 7.902], [7.843, 7.53, 8.373], [2.872, 1.489, 4.578], [8.793, 2.874, 2.953], [2.31, 8.114, 1.39], [2.571, 8.754, 4.416], [10.232, 7.343, 10.651], [1.03, 1.437, 9.46], [2.995, 1.4, 0.744], [4.55, 1.56, 7.812], [7.724, 4.921, 10.545], [5.689, 2.383, 2.065], [6.306, 0.365, 4.934], [1.213, 4.78, 4.138], [6.294, 8.371, 5.044], [2.49, 6.364, 9.31], [6.423, 3.534, 5.015]], "O": [[2.049, 1.503, 2.643], [8.185, 9.493, 8.949], [9.64, 3.825, 10.593], [3.079, 8.135, 10.445], [3.936, 6.938, 7.862], [10.504, 5.97, 4.489], [9.866, 1.481, 1.464], [1.302, 7.556, 3.067], [7.921, 10.06, 5.492], [1.273, 2.737, 0.164], [7.573, 3.206, 1.217], [9.907, 1.342, 4.148], [1.178, 8.352, 5.932], [5.039, 5.015, 5.584], [5.008, 3.719, 8.307], [9.963, 0.692, 9.966], [9.283, 7.2, 6.8], [4.068, 3.322, 0.777], [0.485, 10.219, 8.443], [8.576, 3.71, 4.834], [1.691, 5.629, 0.548], [7.313, 2.871, 9.548], [10.15, 6.116, 1.469], [4.669, 0.975, 3.662], [3.243, 9.569, 2.539], [5.42, 10.823, 8.58], [5.771, 8.411, 9.405], [10.632, 4.38, 6.858], [3.014, 4.803, 3.145], [2.245, 10.638, 5.299], [4.999, 0.639, 0.992], [5.753, 8.911, 0.96], [3.403, 2.458, 6.362], [6.892, 6.376, 0.863], [0.481, 8.939, 0.219], [2.0, 5.447, 6.047], [7.84, 0.288, 0.484], [10.751, 10.375, 2.668], [6.246, 1.943, 6.466], [6.694, 6.789, 3.754], [5.687, 4.185, 3.151], [4.227, 7.574, 4.632], [4.091, 5.483, 10.431], [10.877, 3.583, 2.677], [1.878, 10.934, 10.71], [2.26, 4.35, 8.79], [2.844, 9.639, 8.043], [10.525, 10.633, 6.092], [3.318, 1.897, 9.491], [6.314, 7.456, 6.921], [5.081, 9.844, 6.006], [7.08, 1.872, 3.643], [0.841, 1.968, 7.524], [9.003, 6.26, 9.528], [4.17, 6.673, 1.749], [7.292, 4.522, 6.994], [8.862, 1.708, 7.409], [6.395, 9.72, 3.336], [1.185, 2.874, 5.033], [0.747, 7.35, 8.899], [8.822, 8.676, 0.719], [9.155, 8.341, 3.531], [6.397, 5.974, 9.23]], "Sn": [[9.862, 10.375, 0.764], [0.207, 4.302, 0.818], [1.811, 3.653, 6.951], [5.274, 7.118, 10.882], [8.645, 2.043, 10.802], [4.767, 5.901, 3.716], [5.431, 5.57, 7.479], [4.699, 8.945, 7.772], [9.597, 10.155, 4.394]]}}, "structure_relaxed_by_dft": {"cubic_cell_side_angstrom": 10.967, "positions_angstrom": {"Ga": [[7.427, 2.807, 7.736], [0.275, 1.391, 2.76], [1.325, 9.997, 6.788], [4.95, 10.231, 2.288], [3.327, 5.028, 1.287], [3.827, 3.692, 9.754], [10.472, 7.117, 3.058], [1.762, 9.413, 9.641]], "In": [[0.42, 6.692, 6.872], [8.982, 5.399, 5.917], [7.416, 8.036, 2.156], [6.485, 10.232, 10.301], [10.265, 2.355, 6.022], [9.424, 10.696, 7.911], [7.863, 7.534, 8.38], [2.874, 1.481, 4.587], [8.803, 2.871, 2.96], [2.309, 8.146, 1.391], [2.579, 8.758, 4.423], [10.258, 7.351, 10.667], [1.023, 1.44, 9.476], [3.001, 1.41, 0.745], [4.556, 1.562, 7.828], [7.742, 4.932, 10.56], [5.698, 2.394, 2.064], [6.315, 0.371, 4.942], [1.211, 4.779, 4.145], [6.311, 8.378, 5.053], [2.491, 6.382, 9.32], [6.427, 3.54, 5.023]], "O": [[2.061, 1.504, 2.647], [8.194, 9.503, 8.964], [9.649, 3.822, 10.608], [3.081, 8.155, 10.458], [3.945, 6.954, 7.878], [10.513, 5.967, 4.49], [9.877, 1.491, 1.46], [1.303, 7.576, 3.068], [7.932, 10.08, 5.498], [1.276, 2.745, 0.167], [7.577, 3.211, 1.218], [9.918, 1.34, 4.162], [1.196, 8.335, 5.945], [5.051, 5.032, 5.591], [5.019, 3.724, 8.318], [9.971, 0.693, 9.975], [9.303, 7.206, 6.812], [4.072, 3.337, 0.781], [0.486, 10.237, 8.46], [8.581, 3.714, 4.835], [1.685, 5.64, 0.534], [7.321, 2.868, 9.561], [10.164, 6.116, 1.465], [4.675, 0.968, 3.662], [3.247, 9.585, 2.547], [5.433, 10.84, 8.597], [5.769, 8.424, 9.422], [10.631, 4.381, 6.87], [3.008, 4.843, 3.152], [2.25, 10.642, 5.307], [5.013, 0.654, 0.988], [5.76, 8.931, 0.968], [3.412, 2.453, 6.372], [6.903, 6.385, 0.865], [0.482, 8.959, 0.222], [1.997, 5.443, 6.059], [7.853, 0.28, 0.492], [10.757, 10.391, 2.664], [6.251, 1.946, 6.471], [6.71, 6.791, 3.754], [5.679, 4.184, 3.159], [4.247, 7.592, 4.634], [4.096, 5.507, 10.443], [10.89, 3.584, 2.681], [1.878, 10.955, 10.738], [2.272, 4.366, 8.796], [2.852, 9.642, 8.049], [10.54, 10.615, 6.099], [3.317, 1.9, 9.501], [6.33, 7.462, 6.927], [5.099, 9.859, 6.017], [7.088, 1.871, 3.641], [0.837, 1.975, 7.539], [9.017, 6.275, 9.553], [4.179, 6.697, 1.754], [7.308, 4.535, 7.001], [8.869, 1.701, 7.411], [6.409, 9.731, 3.345], [1.19, 2.869, 5.038], [0.738, 7.36, 8.913], [8.839, 8.684, 0.719], [9.17, 8.356, 3.532], [6.411, 5.974, 9.246]], "Sn": [[9.882, 10.385, 0.756], [0.203, 4.303, 0.819], [1.817, 3.651, 6.962], [5.283, 7.136, 10.902], [8.65, 2.039, 10.82], [4.78, 5.916, 3.718], [5.438, 5.58, 7.493], [4.712, 8.96, 7.781], [9.607, 10.171, 4.398]]}}, "run_times": ["r²SCAN response to a field in our DFT code, 4 runs (97 to 102 atoms): 25 to 36 s each on one H100."]}